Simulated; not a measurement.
{"formula": "NiSbF5", "space_group": "P-1", "property": "magnetic ground state among collinear orders", "method": {"name": "r²SCAN+U (U = 2.4 eV on Ni)", "program": "dft", "known_error": "On oxides and halides with a U in our tests, it told rightly whether a magnet has a net moment or is an antiferromagnet in 158 of 184, missed measured ordered moments by 0.3 μB on average, and gave an order to 10 of 11 that really have none. Its competing phases and elements may have used one too. Put on one zero, their energies agreed within 0.13 meV per atom in nine of ten, but about one magnetic run in fifty ended in another state."}, "notes": ["The moments are spins alone, and a site's is that within a sphere whose radius is about 0.4 of its atom's shortest bond.", "A label such as Ni1 counts that element's sites, in the structure's order.", "The values with spin–orbit coupling rest on a further run, with no atom moved and the spins started along c. All the others leave it out.", "In our tests on five chlorides and bromides, the gap in r²SCAN with a U was up to 1.5 eV too narrow. We have tested no fluoride, whose gap may be several eV too narrow."], "caution": "Some of these results are doubtful; see the notes after them.", "structure": {"cell": {"a": 5.121, "b": 5.781, "c": 7.293, "alpha": 76.47, "beta": 74.85, "gamma": 72.16}, "sites": [["Ni", "1a", 0, 0, 0], ["Ni", "1f", 0.5, 0, 0.5], ["Sb", "2i", 0.1061, 0.5872, 0.7159], ["F", "2i", 0.15, 0.6465, 0.1202], ["F", "2i", 0.1772, 0.165, 0.1373], ["F", "2i", 0.1977, 0.3227, 0.439], ["F", "2i", 0.2995, 0.9373, 0.7698], ["F", "2i", 0.2646, 0.8059, 0.462]], "relaxed_in": "r²SCAN+U (U = 2.4 eV on Ni)", "starting_structure": "a calculated one from the Alexandria database"}, "values": {"magnetic_order": "antiferromagnetic", "kind_of_order_is_decided_in_this_method": true, "net_moment_μB_per_formula_unit": 0.0, "site_moments_μB": {"Ni1": [1.74, -1.74], "Ni2": [1.74, -1.74]}, "with_spin_orbit": {"sizes_of_spin_moments_μB": {"Ni": 1.74}}, "without_it_on_the_same_k_points": {"sizes_of_spin_moments_μB": {"Ni": 1.74}}, "list_of_orders": [{"order": "the ground state's order (spins opposed in all of the Ni1–Ni2 pairs at 3.87 Å, none at 4.97 Å, all of the Ni1–Ni1 pairs at 5.12 Å and all at 5.78 Å)", "energy_meV_per_magnetic_atom": -19.3}, {"order": "spins opposed in all of the Ni1–Ni2 pairs at 3.87 Å, all at 4.97 Å, none of the Ni1–Ni1 pairs at 5.12 Å and all at 5.78 Å", "energy_meV_per_magnetic_atom": -19.2}, {"order": "spins opposed in all of the Ni1–Ni2 pairs at 3.87 Å, none at 4.97 Å, all of the Ni1–Ni1 pairs at 5.12 Å and none at 5.78 Å", "energy_meV_per_magnetic_atom": -19.1}, {"order": "parallel spins", "energy_meV_per_magnetic_atom": 0}]}, "ground_state": {"method": "r²SCAN+U", "program": "dft", "energy_above_hull_meV_per_atom": 85}, "notes_on_the_results": {"notes": ["By their coarse meshes of k-points, the list's energies can be several meV off.", "Spins are opposed in all of the Ni1–Ni2 pairs at 3.87 Å and in none at 4.97 Å. The spins form alternating (1 1 −1) layers, 3.2 Å apart. The pairs that F bridges at over 140° are Ni–F–Ni at 3.87 Å (157°), all opposed.", "This is the lowest state found from 13 collinear starts. The list's distances and energies, per Ni, are from rougher runs with fewer k-points, on the structure relaxed from parallel spins. With the full k-points, and relaxed only where that promised a gain, this state lies 19.3 meV per Ni below parallel spins. Relaxing this order promised next to no gain, so its structure is the one to which the parallel start relaxed. The list leaves out further states, from −18.9 up."]}}